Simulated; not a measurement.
{"formula": "FeAlF6", "space_group": "P-31c", "property": "electric field gradients and quadrupole couplings", "method": {"name": "r²SCAN+U (U = 2.5 eV on Fe)", "program": "dft", "known_error": "In our tests on 74 crystals, none a known magnet or with a U, 83 quadrupole couplings lay typically 10% from the measured ones, but small ones can be far off, and in four salts with nearly degenerate d orbitals Fe's Mössbauer splittings were mostly 1.6 to 3 times too large."}, "notes": ["The gradients are for atoms at rest. Vzz is the tensor's principal value of largest size. A coupling is the size of eQVzz/h, for the isotope's tabulated quadrupole moment Q (Stone, IAEA, INDC(NDS)-0833, 2021).", "The gradients are those of the magnetic state, whose order, uneven filling of the orbitals or slight distortion can give a site a gradient or an asymmetry that the structure's symmetry forbids. Where it makes a site's atoms differ, the largest is given. An NQR line leaves out the hyperfine field of that order, which would split it.", "The remaining notes are on the crystal's structure and ground state.", "In our tests on five chlorides and bromides, the gap in r²SCAN with a U was up to 1.5 eV too narrow. We have tested no fluoride, whose gap may be several eV too narrow.", "r²SCAN+U can choose the wrong magnetic order, or give one to a crystal that really has none."], "caution": "The crystal's structure or ground state is in some doubt; see the notes after the results.", "structure": {"cell": {"a": 4.797, "c": 8.834}, "sites": [["Fe", "2c", "1/3", "2/3", 0.25], ["Al", "2b", 0, 0, 0], ["F", "12i", 0.0319, 0.3223, 0.1187]], "relaxed_in": "r²SCAN+U (U = 2.5 eV on Fe)", "starting_structure": "a calculated one from the Alexandria database"}, "values": {"sites": {"Fe": {"Vzz_1e21_V_per_m2": -1.95, "asymmetry": 0.0}, "Al": {"Vzz_1e21_V_per_m2": -0.166, "asymmetry": 0.0, "Vzz_axis": "along c", "isotope": "27Al", "quadrupole_coupling_size_MHz": 0.59, "highest_NQR_line_MHz": 0.177}, "F": {"Vzz_1e21_V_per_m2": 11.1, "asymmetry": 0.3}}}, "ground_state": {"method": "r²SCAN+U", "program": "dft", "energy_above_hull_meV_per_atom": 30, "magnetic_order": "antiferromagnetic"}, "notes_on_the_results": {"notes": ["By Löwdin's projections, Al's p orbital along the axis of Vzz holds 0.37 electrons, and the two across it 0.36 each on average. These counts move charge from anions to cations, so they compare only between sites with like neighbours, and to about 0.03 electron. In our tests an imbalance of under 0.2 electron followed the gradient poorly.", "The remaining notes are on the crystal's structure and ground state.", "Another structure of this formula, one from Alexandria in space group R-3, lies 17 meV per atom below the crystal."]}, "run_times": {"this_property": ["r²SCAN+U single point with electric field gradients (16 atoms, 320 k-points, spin-polarised): 18 s on 16 vCPUs (AMD EPYC).", "r²SCAN+U single point (16 atoms, 320 k-points, spin-polarised): 18 s on 16 vCPUs (AMD EPYC).", "Together these used 9.6 vCPU-minutes."]}}